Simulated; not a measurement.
{"formula": "Ni3TeO6", "space_group": "R3", "property": "the elastic constants, and the bulk, shear and Young's moduli, in HSE06", "method": {"name": "small strains in HSE06, starting from the crystal as relaxed in HSE06", "program": "dft", "run_in": "HSE06", "as_run": ["The DFT code strained the relaxed crystal in HSE06. Its stresses aren't corrected for its coarse k-mesh, since we make no such correction for a magnetic insulator."], "in_general": "The crystal is relaxed in HSE06, with D3 dispersion if its ground state is in HSE06+D3 or has layers, chains or molecules, and strained slightly along each independent direction, in its magnetic order. Each cell's atoms are relaxed on a coarse k-mesh, and r²SCAN's change of stress on a fine one corrects for that, except in magnetic, correlated or nearly gapless insulators. The moduli are Hill's means at 0 K. The DFT code relaxes the crystal and each strained cell's atoms, and gives the stresses. Our own scripts combine them and fit the constants."}, "notes": ["The DFT code strained the relaxed crystal in HSE06. Its stresses aren't corrected for its coarse k-mesh, since we make no such correction for a magnetic insulator."], "values": {"bulk_modulus_in_HSE06_in_GPa": 180, "shear_modulus_in_HSE06_in_GPa": 87, "Young's_modulus_in_HSE06_in_GPa": 224}, "structure": {"cell": {"a": 5.104, "c": 13.799}, "sites": [["Ni", "3a", 0, 0, 0], ["Ni", "3a", 0, 0, 0.2023], ["Ni", "3a", 0, 0, 0.4931], ["Te", "3a", 0, 0, 0.6933], ["O", "9b", 0.0303, 0.6929, 0.7632], ["O", "9b", 0.0417, 0.3714, 0.2694]], "relaxed_in": "HSE06", "starting_structure": "a measured one from the Crystallography Open Database"}, "notes_on_the_results": {"notes": ["Elastic constants in GPa (atoms relaxed under strains of about 1%, x along a and y in the plane of a and b): C₁₁ = 312, C₁₂ = 136, C₁₃ = 113, C₃₃ = 277, C₄₄ = 83.6, C₁₄ = 5.8, C₁₅ = −0.8.", "A polycrystal, by Hill's mean: bulk modulus 180 GPa, shear modulus 86.7 GPa, Young's modulus 224 GPa, Poisson's ratio 0.29."]}, "run_times": {"this_calculation": ["HSE06 relaxation in a fixed cell for the elastic constants, 5 runs (20 atoms, 32 k-points, spin-polarised): from 63 s (3 steps) to 2.5 min (4 steps) on 16 vCPUs, summing to 7.3 min."]}}